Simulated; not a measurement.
{"material": "amorphous SiO₂/largely crystalline HfO₂ with an oxide layer of 50% Mg and 50% Y", "family": "dipole layers between amorphous silica and largely crystalline hafnia", "design": {"dopant": "Mg", "codopant": "Y", "share": 50}, "added_cations_1e14_per_cm2": {"Mg": 3.63, "Y": 3.63}, "method": "Learned potentials made this structure. NEP89 quenched the two films, and PET-MAD relaxed them, and then, with every mass set to 25 u, melted the middle of the stack at 5000 K, held it at 3200 K for 4.5 ps, cooled it to 1400 K in 9 ps and then to 100 K, and relaxed it. r²SCAN at 500 eV (PAW, Γ point, dipole correction) then relaxed it for up to 12 steps, towards 0.12 eV/Å. Atoms tagged 0 stayed where the potentials put them, and those tagged 2 moved as one body. The undoped stacks' and crystalline oxides' values were calculated beforehand in the DFT code, with the same PAW files. A threshold shift is the vacuum step of a blank, which is the same stack with a layer of HfO₂, less this stack's.", "check_against_measurements": "This method missed its check: for six elements, differences between mean shifts were 0.32 V off, where 0.25 was allowed and predicting no change gives 0.44. That supports a large change's direction, and not its size. The other quantities are unchecked. Measured with Y alone, in other stacks: −0.14 V for 0.1 nm of its oxide, and −0.22 V for 0.7 nm (Zheng et al., IEEE Transactions on Electron Devices, 2022).", "limits": "There is no silicon channel, gate metal or fixed charge, and the layer was put at the interface by hand. The potentials have no explicit long-range electrostatics. PET-MAD's energies favour large dipoles more than r²SCAN's do, so it probably exaggerates differences between layers. The slab's free faces can set its gap. The melt's height is fixed by an assumed volume for each oxide, which the added thickness mostly repeats.", "note": "This is one small glass. Its step scatters from glass to glass by 0.6 to 1.2 V, depending on the layer, so only the mean of many is a prediction. A state's shares are as the DFT code divides it among the atoms, and another division would give other shares.", "zero_of_the_shifts": "The blank only adds HfO₂ to HfO₂, which should shift nothing, yet its vacuum step lies 0.26 ± 0.05 V from that of the stack with no layer, for an unknown cause. So the zero of these shifts is unsure by about that much, and those from the blank were mostly more negative than the measured ones.", "threshold_shift_of_all_cells_V": {"mean": -0.422, "standard_error": 0.072, "cells": 128, "mean_from_the_stack_with_no_layer": -0.158}, "r2SCAN": {"vacuum_step_hafnia_less_silica_eV": -1.745, "slab_gap_eV": 3.996, "highest_filled_state_shares": {"O": 0.95, "Si": 0.03, "Hf": 0.0, "Y": 0.01, "Mg": 0.01}, "lowest_empty_state_shares": {"O": 0.44, "Si": 0.0, "Hf": 0.55, "Y": 0.01, "Mg": 0.0}, "threshold_shift_V": 0.769, "largest_force_left_eV_per_angstrom": 0.117, "dopants": {"Mg": {"effective_coordination_number": 4.6, "oxygen_bond_angstrom": 2.035, "share_of_its_oxygens_on_Si": 0.41, "share_of_its_oxygens_on_Hf": 0.59}, "Y": {"effective_coordination_number": 5.27, "oxygen_bond_angstrom": 2.259, "share_of_its_oxygens_on_Si": 0.3, "share_of_its_oxygens_on_Hf": 0.7}}, "Si_O_Si_bridges": 42, "oxygens_on_one_Si": 12, "O_O_bonds": 0}, "structure_from_the_learned_potentials": {"cell_angstrom": [10.5, 10.5, 29.0], "elements": "O O O O O O Si O Si Si Si O O O O O Si Si Si O O O O O O Si Si Si O O O Si O O O O Si O O O O Si O O O O Si Si O O Si Si O O Si O O O O O Si Si Si Si O O O Si O O O Si O O Hf O O Hf O Hf O O O Hf O Hf O O O O Hf O Hf Hf Hf Hf O O O O O O Hf O O O Hf O Hf O O O O Hf O O Hf Hf O O O Hf O O Hf O Hf O O O Hf Hf O O O Hf Hf O O O O Hf O O O O O Y O O O Mg Y O Mg Y O Mg O Y O Mg", "tags": "101110011011010001010010011000100001011110010000100011110011111001010101211122122221221112212111211211222111121122221212211221122111221221112221111111111111111111", "positions_angstrom": [[8.237, 2.47, 10.337], [5.072, 6.774, 6.716], [3.971, 6.837, 10.944], [8.345, 6.803, 14.064], [10.264, 8.107, 11.935], [7.881, 7.636, 6.379], [1.552, 8.604, 6.721], [6.414, 8.413, 11.068], [4.391, 5.508, 10.035], [4.148, 9.952, 6.554], [7.105, 9.875, 11.192], [2.174, 7.515, 12.476], [2.979, 3.093, 6.623], [3.744, 1.665, 12.4], [3.766, 5.393, 8.446], [9.77, 1.144, 8.81], [4.413, 2.364, 6.854], [10.329, 10.289, 14.628], [8.202, 1.289, 9.214], [5.985, 5.798, 9.975], [1.189, 4.68, 8.205], [5.832, 3.13, 6.546], [0.332, 10.331, 13.068], [2.469, 7.542, 7.586], [9.342, 5.638, 5.658], [0.883, 6.947, 11.698], [4.421, 0.297, 11.893], [9.357, 4.074, 6.104], [6.7, 7.83, 8.57], [0.802, 9.751, 7.585], [1.105, 6.581, 10.141], [0.252, 5.694, 9.066], [4.373, 0.968, 6.006], [9.897, 6.681, 8.065], [2.63, 5.498, 6.123], [8.364, 6.872, 10.463], [3.447, 0.871, 9.008], [6.072, 0.361, 12.022], [0.456, 10.05, 10.334], [10.205, 8.78, 15.295], [6.463, 1.52, 16.029], [7.42, 2.819, 6.826], [1.883, 1.278, 8.824], [4.054, 4.129, 10.894], [0.444, 3.66, 6.016], [4.423, 2.023, 8.443], [1.805, 4.212, 6.748], [0.62, 0.262, 8.824], [6.183, 9.293, 14.744], [3.784, 10.035, 8.146], [9.432, 7.019, 6.525], [6.34, 7.835, 6.993], [6.947, 4.114, 15.074], [9.924, 4.599, 10.016], [6.9, 7.168, 10.014], [0.109, 5.808, 12.552], [8.34, 2.939, 5.418], [7.462, 1.465, 7.76], [3.947, 9.346, 12.418], [3.927, 0.316, 10.391], [4.046, 3.295, 12.343], [5.326, 7.945, 14.952], [3.773, 7.725, 12.304], [3.541, 6.37, 7.171], [8.438, 3.956, 7.502], [7.377, 0.01, 9.734], [2.795, 9.296, 5.848], [9.146, 3.66, 11.09], [5.598, 9.187, 6.428], [8.577, 10.006, 11.87], [0.24, 7.899, 5.982], [10.175, 9.707, 11.724], [7.74, 3.128, 21.564], [3.596, 10.326, 17.771], [2.636, 3.111, 19.51], [3.652, 4.843, 19.956], [7.74, 10.129, 21.564], [3.901, 1.374, 22.061], [1.198, 3.443, 16.144], [1.236, 6.624, 23.156], [7.784, 1.376, 23.521], [10.268, 6.626, 21.762], [10.267, 3.125, 21.764], [5.08, 1.316, 17.524], [2.531, 4.874, 23.532], [1.236, 3.124, 23.156], [1.144, 8.739, 19.016], [3.696, 8.617, 19.844], [3.891, 1.843, 15.813], [7.783, 4.876, 23.519], [6.491, 3.123, 23.15], [3.723, 6.666, 18.028], [9.154, 4.875, 22.048], [2.078, 1.729, 16.548], [2.866, 6.414, 16.082], [4.707, 8.44, 18.084], [0.09, 1.374, 23.577], [1.21, 4.43, 18.913], [8.781, 8.397, 19.715], [5.344, 1.373, 23.582], [6.17, 9.931, 17.692], [1.61, 6.112, 14.661], [1.237, 10.123, 23.157], [0.089, 4.875, 23.578], [2.49, 6.627, 21.575], [4.092, 4.933, 16.136], [10.443, 4.631, 17.289], [9.02, 3.366, 17.737], [7.406, 10.355, 15.917], [10.266, 10.124, 21.765], [7.988, 4.419, 11.982], [3.638, 1.329, 20.045], [5.014, 10.124, 21.769], [6.49, 6.623, 23.15], [2.531, 1.377, 23.533], [5.343, 8.373, 23.582], [7.808, 5.775, 15.615], [9.154, 1.374, 22.049], [8.905, 1.318, 19.913], [2.489, 3.128, 21.573], [7.741, 6.628, 21.563], [7.725, 6.468, 19.377], [5.478, 3.323, 13.1], [2.531, 8.376, 23.53], [3.903, 8.374, 22.059], [8.963, 4.898, 19.987], [7.756, 10.303, 19.306], [5.343, 4.874, 23.581], [7.783, 8.375, 23.518], [0.95, 0.575, 15.483], [2.397, 10.246, 19.452], [7.899, 3.185, 19.33], [0.089, 8.373, 23.578], [5.014, 3.124, 21.769], [4.025, 2.993, 18.076], [6.491, 10.123, 23.151], [9.154, 8.374, 22.048], [9.768, 5.063, 15.384], [6.553, 1.625, 18.954], [6.205, 7.668, 19.062], [5.015, 6.623, 21.767], [3.901, 4.874, 22.06], [2.489, 10.13, 21.574], [6.617, 4.773, 18.82], [4.689, 7.229, 13.591], [3.994, 8.178, 15.922], [1.57, 1.473, 18.501], [2.079, 6.534, 19.404], [8.769, 6.401, 17.534], [2.956, 3.894, 13.35], [8.866, 0.557, 14.695], [4.821, 3.531, 15.026], [7.54, 2.86, 13.448], [8.709, 10.066, 17.521], [10.34, 6.957, 14.411], [10.079, 8.317, 17.624], [6.216, 6.996, 15.925], [4.747, 4.896, 18.156], [9.979, 3.002, 12.349], [0.89, 4.143, 13.869], [1.086, 6.528, 17.292], [8.6, 6.27, 12.226]]}, "structure_after_r2SCAN": {"cell_angstrom": [10.5, 10.5, 29.0], "elements": "O O O O O O Si O Si Si Si O O O O O Si Si Si O O O O O O Si Si Si O O O Si O O O O Si O O O O Si O O O O Si Si O O Si Si O O Si O O O O O Si Si Si Si O O O Si O O O Si O O Hf O O Hf O Hf O O O Hf O Hf O O O O Hf O Hf Hf Hf Hf O O O O O O Hf O O O Hf O Hf O O O O Hf O O Hf Hf O O O Hf O O Hf O Hf O O O Hf Hf O O O Hf Hf O O O O Hf O O O O O Y O O O Mg Y O Mg Y O Mg O Y O Mg", "tags": "101110011011010001010010011000100001011110010000100011110011111001010101211122122221221112212111211211222111121122221212211221122111221221112221111111111111111111", "positions_angstrom": [[8.26, 2.466, 10.335], [5.072, 6.774, 6.716], [4.017, 6.876, 10.855], [8.267, 6.964, 13.965], [10.319, 8.168, 12.016], [7.881, 7.636, 6.379], [1.552, 8.604, 6.721], [6.415, 8.413, 11.062], [4.433, 5.52, 9.992], [4.148, 9.952, 6.554], [7.111, 9.877, 11.182], [2.223, 7.522, 12.38], [2.979, 3.093, 6.623], [3.77, 1.716, 12.371], [3.766, 5.393, 8.446], [9.77, 1.144, 8.81], [4.413, 2.364, 6.854], [10.38, 10.495, 14.477], [8.202, 1.289, 9.214], [6.032, 5.79, 9.971], [1.189, 4.68, 8.205], [5.832, 3.13, 6.546], [0.398, 10.482, 12.935], [2.469, 7.542, 7.586], [9.342, 5.638, 5.658], [0.894, 6.998, 11.643], [4.433, 0.33, 11.878], [9.357, 4.074, 6.104], [6.7, 7.83, 8.57], [0.802, 9.751, 7.585], [1.101, 6.635, 10.092], [0.252, 5.694, 9.066], [4.373, 0.968, 6.006], [9.897, 6.681, 8.065], [2.63, 5.498, 6.123], [8.394, 6.916, 10.452], [3.447, 0.871, 9.008], [6.073, 0.376, 11.974], [0.453, 9.996, 10.284], [10.112, 8.999, 15.125], [6.602, 1.663, 15.599], [7.42, 2.819, 6.826], [1.883, 1.278, 8.824], [4.077, 4.134, 10.809], [0.444, 3.66, 6.016], [4.423, 2.023, 8.443], [1.805, 4.212, 6.748], [0.62, 0.262, 8.824], [6.301, 9.387, 14.48], [3.784, 10.035, 8.146], [9.432, 7.019, 6.525], [6.34, 7.835, 6.993], [6.758, 4.394, 15.089], [9.908, 4.615, 10.002], [6.92, 7.179, 10.009], [0.088, 5.856, 12.454], [8.34, 2.939, 5.418], [7.462, 1.465, 7.76], [3.955, 9.378, 12.411], [3.902, 0.314, 10.393], [4.099, 3.331, 12.257], [5.366, 8.113, 14.78], [3.813, 7.76, 12.211], [3.541, 6.37, 7.171], [8.438, 3.956, 7.502], [7.398, -0.007, 9.721], [2.795, 9.296, 5.848], [9.19, 3.632, 11.099], [5.598, 9.187, 6.428], [8.585, 10.001, 11.863], [0.24, 7.899, 5.982], [10.183, 9.745, 11.686], [7.775, 3.456, 21.312], [3.635, 10.699, 17.478], [2.73, 3.401, 19.251], [3.706, 5.157, 19.692], [7.774, 10.457, 21.312], [3.936, 1.702, 21.809], [1.236, 3.571, 15.96], [1.271, 6.951, 22.904], [7.818, 1.704, 23.269], [10.303, 6.953, 21.51], [10.302, 3.453, 21.512], [5.196, 1.61, 17.135], [2.566, 5.202, 23.28], [1.271, 3.451, 22.904], [1.236, 9.037, 18.778], [3.792, 8.99, 19.59], [3.97, 2.149, 15.538], [7.818, 5.204, 23.267], [6.525, 3.451, 22.898], [3.726, 7.02, 17.797], [9.188, 5.202, 21.796], [2.191, 1.883, 16.357], [2.818, 6.763, 15.867], [4.759, 8.751, 17.825], [0.125, 1.702, 23.325], [1.272, 4.695, 18.685], [8.848, 8.706, 19.496], [5.379, 1.701, 23.33], [6.214, 10.232, 17.369], [1.523, 6.277, 14.548], [1.271, 10.451, 22.905], [0.124, 5.203, 23.326], [2.525, 6.955, 21.323], [3.975, 5.261, 15.959], [10.538, 4.834, 17.038], [9.037, 3.674, 17.505], [7.509, 10.466, 15.656], [10.301, 10.451, 21.513], [8.068, 4.371, 12.052], [3.696, 1.637, 19.81], [5.049, 10.452, 21.517], [6.525, 6.951, 22.898], [2.566, 1.705, 23.281], [5.378, 8.701, 23.33], [7.779, 5.985, 15.559], [9.188, 1.702, 21.797], [8.922, 1.644, 19.667], [2.523, 3.456, 21.321], [7.776, 6.956, 21.311], [7.74, 6.799, 19.149], [5.533, 3.398, 12.993], [2.566, 8.704, 23.278], [3.938, 8.701, 21.807], [8.984, 5.226, 19.74], [7.79, 10.632, 19.052], [5.378, 5.202, 23.329], [7.817, 8.703, 23.266], [1.048, 0.682, 15.354], [2.462, 10.563, 19.217], [7.918, 3.515, 19.086], [0.124, 8.7, 23.326], [5.049, 3.452, 21.517], [4.117, 3.254, 17.812], [6.525, 10.45, 22.899], [9.189, 8.702, 21.796], [9.69, 5.159, 15.187], [6.624, 1.942, 18.609], [6.263, 8.07, 18.854], [5.05, 6.951, 21.515], [3.936, 5.201, 21.808], [2.523, 10.458, 21.322], [6.644, 5.117, 18.548], [4.734, 7.248, 13.5], [4.011, 8.5, 15.658], [1.614, 1.768, 18.302], [2.099, 6.804, 19.171], [8.771, 6.743, 17.328], [3.056, 4.024, 13.276], [8.966, 0.842, 14.524], [4.657, 3.936, 14.758], [7.514, 2.956, 13.672], [8.759, 10.346, 17.311], [10.266, 7.15, 14.228], [10.114, 8.596, 17.459], [6.177, 7.238, 15.896], [4.763, 5.211, 17.881], [10.157, 3.024, 12.266], [0.917, 4.242, 13.726], [1.063, 6.796, 17.103], [8.563, 6.237, 12.188]]}, "run_times": ["melt and quench of 2 cells with the learned potential PET-MAD, 64 runs (162 atoms): 3,751 to 5,517 s each on 4 vCPUs (AMD EPYC).", "r²SCAN relaxation, 128 runs (162 atoms): 134 to 1,151 s each on 16 vCPUs (AMD EPYC, Intel Xeon).", "HSE06 single point, 4 runs (162 atoms): 426 to 586 s each on 16 vCPUs (AMD EPYC)."]}